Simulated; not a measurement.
{"formula": "NdMgSi2", "space_group": "I4_1/amd", "property": "plasma frequency and Fermi velocity", "method": {"name": "r²SCAN", "program": "Our DFT code and BoltzTraP2 26.3.1", "known_error": "In our tests on 28 metals, its plasma frequencies missed the measured ones by 13% in the median and were mostly too high, most of all in the magnets Fe and FeSn, at 1.7 and 2.6 times the measured."}, "notes": ["BoltzTraP2 interpolated the bands from 1106 irreducible k-points. The sums over the Fermi surface are at 300 K, without spin–orbit coupling. The plasma frequency is Drude's, unscreened. All electrons are taken to have one mean free path λ, which isn't calculated. Correlations that make electrons heavier are left out.", "The remaining notes are on the crystal's structure and ground state.", "Nd is calculated as trivalent, with its 4f electrons held in the core, so their moment and levels are left out. Its PAW file is pslibrary's, regenerated with an added f projector that was set by agreement with VASP."], "structure": {"origin_choice": 2, "cell": {"a": 4.262, "c": 36.658}, "sites": [["Nd", "8e", 0, 0.25, 0.2975], ["Mg", "8e", 0, 0.25, 0.1249], ["Si", "8e", 0, 0.25, 0.7641], ["Si", "8e", 0, 0.25, 0.8271]], "relaxed_in": "r²SCAN", "starting_structure": "a calculated one from the Materials Project"}, "values": {"plasma_frequency_eV": 3.11, "rms_fermi_velocity_1e5_m_per_s": 6.14, "resistivity_times_mean_free_path_1e-16_ohm_m2": 33.5, "lowest_plasma_frequency_eV": 2.01, "highest_plasma_frequency_eV": 3.54, "resistivity_times_mean_free_path_along_best_axis_1e-16_ohm_m2": 27.4, "resistivity_times_mean_free_path_along_worst_axis_1e-16_ohm_m2": 60.3}, "ground_state": {"method": "r²SCAN", "program": "our DFT code", "energy_above_hull_meV_per_atom": 0, "magnetic_order_without_4f_moments": "none"}, "notes_on_the_results": {"notes": ["The plasma frequency is 3.54 eV in the ab plane and 2.01 along c, with a root mean square of 3.11. On their own k-mesh, these sums have 0.20 states per eV and atom at the Fermi level.", "The resistivity times λ is 27.4 × 10⁻¹⁶ Ω m² in the ab plane and 60.3 along c, with a harmonic mean of 33.5."]}, "run_times": {"this_property": ["Our DFT code, r²SCAN single point with band energies, 9 runs (16 atoms, 243 k-points): from 7 s (bands at 35 k-points) to 50 s (bands at 1,106 k-points) on 16 vCPUs (AMD EPYC), summing to 3.6 min.", "BoltzTraP2, band interpolation and Boltzmann transport, 5 runs (16 atoms, 4 bands): from 3 s (35 irreducible k-points) to 6 s (1,106 irreducible k-points) on 4 vCPUs (AMD EPYC), summing to 24 s.", "Together these used 59 vCPU-minutes."]}}